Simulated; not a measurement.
{"material": "β-Al₀.₅Ga₁.₅O₃/β-Al₁.₅Ga₀.₅O₃ on β-Al₀.₅Ga₁.₅O₃(001)", "family": "junctions of β-Ga₂O₃'s alloys", "design": {"substrate": "beta-Al0.5Ga1.5O3", "face": "001", "first": "beta-Al0.5Ga1.5O3", "second": "beta-Al1.5Ga0.5O3"}, "junction": "β-Al₀.₅Ga₁.₅O₃/β-Al₁.₅Ga₀.₅O₃ on β-Al₀.₅Ga₁.₅O₃(001)", "structure": "β-gallia", "substrate": "β-Al₀.₅Ga₁.₅O₃", "face": "(001)", "method": {"program": "dft", "version": "0.2.0 for most permittivities and relaxations of superlattices", "settings": "PAW at 520 eV. Each layer is relaxed in r²SCAN as a strained bulk crystal. Its band edges are those of a dielectric-dependent hybrid, which is PBE0 with its share of exact exchange set once to the inverse of the layer's electronic permittivity in r²SCAN. r²SCAN adds the shifts from a finer k-mesh and from spin–orbit coupling. The potentials at the atoms of an r²SCAN superlattice line up the two layers, whose middles are held while the interfaces relax, and the barriers are the mean of its two interfaces'."}, "check_against_measurements": {"summary": "The barrier for electrons was compared with 10 measured junctions of β-(Al,Ga)₂O₃ on β-Ga₂O₃ (Bhuiyan et al., 2020, 2021 and 2023; Wakabayashi et al., 2018), each a valence offset from photoemission plus measured gaps, with up to 52% Al, which was rounded to eighths. Its mean error was 0.07 eV in a value and 0.12 eV in a change between two junctions, but nine of the ten come from one laboratory and are uncertain by 0.15 to 0.2 eV, and four are on (100), which isn't offered here since its calculated value depends by up to 0.2 eV on where the alloy's cell is cut. The barrier for holes, on which the type of alignment rests, failed its check, and the face's effect, alloys with In or more Al, other substrates and the gaps are unchecked.", "properties": {"barrier for electrons": {"bar": "met", "least_change_taken_as_resolved": "0.2 eV"}}, "failed": {"barrier for holes": "an error in a change of 0.133 eV, against a bar of 0.06 and 0.125 for predicting no change"}}, "warnings": "An alloy is one small ordered cell, the interfaces are undoped, and the atoms don't vibrate. Whether a layer could be grown, or would relax its strain, separate or take another structure, is untested.", "definitions": "The barrier for electrons is the second layer's conduction edge less the first's, and that for holes is the first's valence edge less the second's. Of the four methods, the last is the result, and the only one that the check against measurements speaks of. The substrate only sets the lattice in the plane. Strain is positive under tension, against a lattice that in an alloy is interpolated linearly between calculated ones.", "barriers_from_the_first_layer_into_the_second_eV": {"r²SCAN": {"electrons": 0.857, "holes": -0.022}, "HSE06": {"electrons": 0.804, "holes": 0.026}, "dielectric-dependent hybrid": {"electrons": 0.936, "holes": 0.27}, "that hybrid with spin–orbit coupling": {"electrons": 0.936, "holes": 0.27}}, "calculated_alignment": "straddling (type I)", "layers": [{"material": "β-Al₀.₅Ga₁.₅O₃", "is_an_ordered_model_of_an_alloy": true, "strains_along_the_cell_vectors_in_the_plane_percent": [0.0, 0.0], "principal_strains_in_the_plane_percent": [0.0, 0.0], "strain_along_the_growth_percent": -0.04, "mean_bonds_A": {"Al–O": 1.941, "Ga–O": 1.989, "Ga–O in tetrahedra": 1.843}, "electronic_permittivity_r2scan": 3.56, "share_of_exact_exchange": 0.281, "orbitals_of_the_edges_r2scan": {"valence": {"O 2p": 0.984, "Ga 3d": 0.011}, "conduction": {"O 2s": 0.307, "O 2p": 0.046, "Al 3s": 0.075, "Ga 4s": 0.56, "Ga 4p": 0.012}}, "gap_eV": {"r²SCAN": 3.371, "HSE06": 4.501, "dielectric-dependent hybrid": 5.546, "that hybrid with spin–orbit coupling": 5.547}, "structure_before_relaxing_A": {"symbols": ["O", "O", "O", "O", "O", "O", "O", "O", "O", "O", "O", "O", "Al", "Ga", "Al", "Ga", "Ga", "Ga", "Ga", "Ga"], "cell": [[12.142, 0.0, 0.0], [0.0, 3.007, 0.0], [-1.381025, 0.0, 5.593022]], "positions": [[1.851517, 0.0, 0.615232], [7.922517, 1.5035, 0.615232], [5.667508, 0.0, 1.437407], [11.738508, 1.5035, 1.437407], [9.437926, 0.0, 2.44415], [3.366926, 1.5035, 2.44415], [1.323049, 0.0, 3.148871], [7.394049, 1.5035, 3.148871], [5.093466, 0.0, 4.155615], [-0.977534, 1.5035, 4.155615], [8.909457, 0.0, 4.977789], [2.838457, 1.5035, 4.977789], [7.580078, 0.0, 1.756209], [1.509078, 1.5035, 1.756209], [3.180897, 0.0, 3.836813], [9.251897, 1.5035, 3.836813], [10.76611, 0.0, 1.146569], [4.69511, 1.5035, 1.146569], [-0.005135, 0.0, 4.446452], [6.065865, 1.5035, 4.446452]]}, "structure_after_relaxing_A": {"symbols": ["O", "O", "O", "O", "O", "O", "O", "O", "O", "O", "O", "O", "Al", "Ga", "Al", "Ga", "Ga", "Ga", "Ga", "Ga"], "cell": [[12.142, 0.0, 0.0], [0.0, 3.007, 0.0], [-1.398956, 0.0, 5.590977]], "positions": [[1.877135, 0.0, 0.618716], [7.864359, 1.5035, 0.645407], [5.711244, -0.0, 1.439078], [11.747509, 1.5035, 1.44477], [9.363548, 0.0, 2.403462], [3.390356, 1.5035, 2.484016], [1.379497, -0.0, 3.187515], [7.352688, 1.5035, 3.106961], [5.0318, 0.0, 4.151899], [-1.004464, 1.5035, 4.146208], [8.865909, -0.0, 4.972262], [2.878685, 1.5035, 4.94557], [7.536525, -0.0, 1.753501], [1.518086, 1.5035, 1.78047], [3.20652, 0.0, 3.837476], [9.224958, 1.5035, 3.810507], [10.737857, 0.0, 1.147074], [4.699772, 1.5035, 1.14132], [0.005188, -0.0, 4.443904], [6.043272, 1.5035, 4.449657]]}}, {"material": "β-Al₁.₅Ga₀.₅O₃", "is_an_ordered_model_of_an_alloy": true, "strains_along_the_cell_vectors_in_the_plane_percent": [1.87, 2.21], "principal_strains_in_the_plane_percent": [1.87, 2.21], "strain_along_the_growth_percent": -1.09, "mean_bonds_A": {"Al–O": 1.95, "Al–O in tetrahedra": 1.783, "Ga–O in tetrahedra": 1.85}, "electronic_permittivity_r2scan": 3.18, "share_of_exact_exchange": 0.315, "orbitals_of_the_edges_r2scan": {"valence": {"O 2p": 0.979, "Al 3p": 0.01}, "conduction": {"O 2s": 0.298, "O 2p": 0.083, "Al 3s": 0.269, "Al 3p": 0.015, "Ga 4s": 0.334}}, "gap_eV": {"r²SCAN": 4.206, "HSE06": 5.331, "dielectric-dependent hybrid": 6.753, "that hybrid with spin–orbit coupling": 6.753}, "structure_before_relaxing_A": {"symbols": ["O", "O", "O", "O", "O", "O", "O", "O", "O", "O", "O", "O", "Al", "Al", "Al", "Al", "Al", "Ga", "Al", "Ga"], "cell": [[12.142, 0.0, 0.0], [0.0, 3.007, 0.0], [-1.353417, 0.0, 5.4327]], "positions": [[1.854554, 0.0, 0.597597], [7.925554, 1.5035, 0.597597], [5.674604, 0.0, 1.396204], [11.745604, 1.5035, 1.396204], [9.449991, 0.0, 2.37409], [3.378991, 1.5035, 2.37409], [1.338592, 0.0, 3.05861], [7.409592, 1.5035, 3.05861], [5.113979, 0.0, 4.036496], [-0.957021, 1.5035, 4.036496], [8.934029, 0.0, 4.835103], [2.863029, 1.5035, 4.835103], [7.588747, 0.0, 1.705868], [1.517747, 1.5035, 1.705868], [3.199836, 0.0, 3.726833], [9.270836, 1.5035, 3.726833], [10.77177, 0.0, 1.113704], [4.70077, 1.5035, 1.113704], [0.016814, 0.0, 4.318997], [6.087814, 1.5035, 4.318997]]}, "structure_after_relaxing_A": {"symbols": ["O", "O", "O", "O", "O", "O", "O", "O", "O", "O", "O", "O", "Al", "Al", "Al", "Al", "Al", "Ga", "Al", "Ga"], "cell": [[12.142, 0.0, 0.0], [0.0, 3.007, 0.0], [-1.407289, 0.0, 5.439259]], "positions": [[1.716947, -0.0, 0.592535], [7.892316, 1.5035, 0.623251], [5.745509, 0.0, 1.434022], [11.710789, 1.5035, 1.406538], [9.455411, 0.0, 2.343718], [3.275507, 1.5035, 2.355161], [1.2793, -0.0, 3.095541], [7.459204, 1.5035, 3.084098], [4.989202, -0.0, 4.005237], [-0.976078, 1.5035, 4.032721], [9.017764, 0.0, 4.846724], [2.842395, 1.5035, 4.816008], [7.609981, 0.0, 1.729746], [1.435997, 1.5035, 1.705796], [3.12473, -0.0, 3.709513], [9.298714, 1.5035, 3.733462], [10.798444, 0.0, 1.128245], [4.71353, 1.5035, 1.143463], [-0.063733, -0.0, 4.311013], [6.021181, 1.5035, 4.295796]]}}], "superlattice": {"thicknesses_A": {"β-Al₀.₅Ga₁.₅O₃": 14.0, "β-Al₁.₅Ga₀.₅O₃": 13.6}, "atoms_held": [1, 4, 7, 10, 13, 16, 19, 21, 23, 25, 26, 28, 31, 34, 37, 39, 41, 44, 46, 48, 51, 53, 54, 56, 58, 60, 63, 66, 69, 72, 75, 78, 80, 82, 85, 88, 91, 93, 95, 98], "structure_before_relaxing_A": {"symbols": ["O", "O", "O", "O", "O", "O", "O", "O", "O", "O", "O", "O", "O", "O", "O", "O", "O", "O", "O", "O", "O", "O", "O", "O", "O", "O", "O", "O", "O", "O", "Al", "Al", "Al", "Ga", "Ga", "Ga", "Al", "Al", "Ga", "Ga", "Ga", "Ga", "Ga", "Ga", "Ga", "Ga", "Ga", "Ga", "Ga", "Ga", "O", "O", "O", "O", "O", "O", "O", "O", "O", "O", "O", "O", "O", "O", "O", "O", "O", "O", "O", "O", "O", "O", "O", "O", "O", "O", "O", "O", "O", "O", "Al", "Al", "Al", "Al", "Al", "Al", "Al", "Al", "Al", "Al", "Al", "Al", "Ga", "Ga", "Al", "Al", "Al", "Ga", "Ga", "Ga"], "cell": [[12.142, 0.0, 0.0], [0.0, 3.007, 0.0], [5.126387, 0.0, 27.57559]], "positions": [[1.877135, 0.0, 0.618716], [12.620179, 0.0, 6.209693], [11.221223, 0.0, 11.80067], [7.864359, 1.5035, 0.645407], [6.465403, 1.5035, 6.236384], [5.066447, 1.5035, 11.827361], [5.711244, 0.0, 1.439078], [4.312288, 0.0, 7.030055], [2.913332, 0.0, 12.621032], [11.747509, 1.5035, 1.44477], [10.348553, 1.5035, 7.035747], [8.949597, 1.5035, 12.626724], [9.363548, 0.0, 2.403462], [7.964592, 0.0, 7.994439], [6.565636, 0.0, 13.585416], [3.390356, 1.5035, 2.484016], [1.9914, 1.5035, 8.074993], [12.734444, 1.5035, 13.66597], [1.379497, 0.0, 3.187515], [12.122541, 0.0, 8.778492], [7.352688, 1.5035, 3.106961], [5.953732, 1.5035, 8.697938], [5.0318, 0.0, 4.151899], [3.632844, 0.0, 9.742876], [11.137536, 1.5035, 4.146208], [9.73858, 1.5035, 9.737185], [8.865909, 0.0, 4.972262], [7.466953, 0.0, 10.563239], [2.878685, 1.5035, 4.94557], [13.621729, 1.5035, 10.536547], [7.536525, 0.0, 1.753501], [6.137569, 0.0, 7.344478], [4.738613, 0.0, 12.935455], [1.518086, 1.5035, 1.78047], [12.26113, 1.5035, 7.371447], [10.862174, 1.5035, 12.962424], [3.20652, 0.0, 3.837476], [1.807564, 0.0, 9.428453], [9.224958, 1.5035, 3.810507], [7.826002, 1.5035, 9.401484], [10.737857, 0.0, 1.147074], [9.338901, 0.0, 6.738051], [7.939945, 0.0, 12.329028], [4.699772, 1.5035, 1.14132], [3.300816, 1.5035, 6.732297], [14.04386, 1.5035, 12.323274], [12.147188, 0.0, 4.443904], [10.748232, 0.0, 10.034881], [6.043272, 1.5035, 4.449657], [4.644316, 1.5035, 10.040634], [9.657912, 0.0, 17.289607], [8.250623, 0.0, 22.728866], [3.691281, 1.5035, 17.320323], [14.425992, 1.5035, 22.759582], [13.686475, 0.0, 18.131094], [12.279186, 0.0, 23.570353], [7.509754, 1.5035, 18.10361], [6.102465, 1.5035, 23.542869], [5.254376, 0.0, 19.04079], [15.989087, 0.0, 24.480049], [11.216472, 1.5035, 19.052233], [9.809183, 1.5035, 24.491492], [10.627554, 0.0, 14.353354], [9.220265, 0.0, 19.792613], [7.812976, 0.0, 25.231872], [4.665458, 1.5035, 14.341911], [15.400169, 1.5035, 19.78117], [13.99288, 1.5035, 25.220429], [14.337456, 0.0, 15.26305], [12.930168, 0.0, 20.702309], [11.522878, 0.0, 26.141568], [8.372176, 1.5035, 15.290534], [6.964888, 1.5035, 20.729793], [5.557598, 1.5035, 26.169052], [6.224018, 0.0, 16.104537], [4.816729, 0.0, 21.543796], [15.55144, 0.0, 26.983055], [12.19065, 1.5035, 16.073821], [10.78336, 1.5035, 21.51308], [9.376072, 1.5035, 26.952339], [15.550946, 0.0, 18.426818], [14.143658, 0.0, 23.866077], [9.376962, 1.5035, 18.402868], [7.969673, 1.5035, 23.842127], [12.472984, 0.0, 14.967326], [11.065695, 0.0, 20.406585], [9.658406, 0.0, 25.845844], [6.504969, 1.5035, 14.991275], [5.09768, 1.5035, 20.430534], [15.83239, 1.5035, 25.869793], [6.597409, 0.0, 17.825317], [5.19012, 0.0, 23.264576], [12.654496, 1.5035, 17.840535], [11.247206, 1.5035, 23.279794], [9.284522, 0.0, 15.568826], [7.877232, 0.0, 21.008085], [6.469943, 0.0, 26.447344], [3.227435, 1.5035, 15.553609], [13.962146, 1.5035, 20.992868], [12.554857, 1.5035, 26.432127]]}, "structure_after_relaxing_A": {"symbols": ["O", "O", "O", "O", "O", "O", "O", "O", "O", "O", "O", "O", "O", "O", "O", "O", "O", "O", "O", "O", "O", "O", "O", "O", "O", "O", "O", "O", "O", "O", "Al", "Al", "Al", "Ga", "Ga", "Ga", "Al", "Al", "Ga", "Ga", "Ga", "Ga", "Ga", "Ga", "Ga", "Ga", "Ga", "Ga", "Ga", "Ga", "O", "O", "O", "O", "O", "O", "O", "O", "O", "O", "O", "O", "O", "O", "O", "O", "O", "O", "O", "O", "O", "O", "O", "O", "O", "O", "O", "O", "O", "O", "Al", "Al", "Al", "Al", "Al", "Al", "Al", "Al", "Al", "Al", "Al", "Al", "Ga", "Ga", "Al", "Al", "Al", "Ga", "Ga", "Ga"], "cell": [[12.142, 0.0, 0.0], [0.0, 3.007, 0.0], [5.126387, 0.0, 27.57559]], "positions": [[1.81686, 0.0, 0.571461], [12.620179, 0.0, 6.209693], [11.204788, -0.0, 11.803884], [7.878372, 1.5035, 0.657343], [6.465403, 1.5035, 6.236384], [5.089394, 1.5035, 11.833742], [5.725927, -0.0, 1.44748], [4.312288, 0.0, 7.030055], [2.938079, -0.0, 12.634337], [11.738377, 1.5035, 1.488392], [10.348553, 1.5035, 7.035747], [8.934778, 1.5035, 12.582565], [9.366928, -0.0, 2.406246], [7.964592, 0.0, 7.994439], [6.594213, -0.0, 13.623402], [3.379806, 1.5035, 2.473618], [1.9914, 1.5035, 8.074993], [12.707831, 1.5035, 13.637967], [1.379659, 0.0, 3.183532], [12.122541, 0.0, 8.778492], [7.35667, 1.5035, 3.112779], [5.953732, 1.5035, 8.697938], [5.027963, 0.0, 4.144606], [3.632844, 0.0, 9.742876], [11.134677, 1.5035, 4.164501], [9.73858, 1.5035, 9.737185], [8.865909, 0.0, 4.972262], [7.449244, -0.0, 10.554779], [2.878685, 1.5035, 4.94557], [13.628545, 1.5035, 10.541158], [7.5483, -0.0, 1.770465], [6.137569, 0.0, 7.344478], [4.77927, 0.0, 12.949448], [1.512747, 1.5035, 1.755968], [12.26113, 1.5035, 7.371447], [10.828248, 1.5035, 12.958566], [3.19411, -0.0, 3.837613], [1.807564, 0.0, 9.428453], [9.232277, 1.5035, 3.816173], [7.826002, 1.5035, 9.401484], [10.746734, -0.0, 1.151921], [9.338901, 0.0, 6.738051], [7.922038, 0.0, 12.318106], [4.712923, 1.5035, 1.166167], [3.300816, 1.5035, 6.732297], [14.055337, 1.5035, 12.324747], [12.147188, 0.0, 4.443904], [10.746265, -0.0, 10.035749], [6.043272, 1.5035, 4.449657], [4.648604, 1.5035, 10.044361], [9.644141, 0.0, 17.281538], [8.250623, 0.0, 22.728866], [3.697329, 1.5035, 17.324584], [14.425992, 1.5035, 22.759582], [13.686475, 0.0, 18.131094], [12.275842, 0.0, 23.56561], [7.509754, 1.5035, 18.10361], [6.100849, 1.5035, 23.55257], [5.254376, 0.0, 19.04079], [15.989383, 0.0, 24.475392], [11.216472, 1.5035, 19.052233], [9.813656, 1.5035, 24.498633], [10.653265, -0.0, 14.388772], [9.220265, 0.0, 19.792613], [7.816136, 0.0, 25.231849], [4.638671, 1.5035, 14.315529], [15.400169, 1.5035, 19.78117], [13.984166, 1.5035, 25.212128], [14.361482, 0.0, 15.272904], [12.930168, 0.0, 20.702309], [11.535186, -0.0, 26.15111], [8.35803, 1.5035, 15.253608], [6.964888, 1.5035, 20.729793], [5.553287, 1.5035, 26.195415], [6.207564, -0.0, 16.106805], [4.816729, 0.0, 21.543796], [15.514643, 0.0, 26.937053], [12.21368, 1.5035, 16.077891], [10.78336, 1.5035, 21.51308], [9.386941, 1.5035, 26.965586], [15.550946, 0.0, 18.426818], [14.131503, -0.0, 23.865058], [9.376962, 1.5035, 18.402868], [7.97594, 1.5035, 23.846697], [12.515343, 0.0, 14.978717], [11.065695, 0.0, 20.406585], [9.668526, -0.0, 25.861767], [6.473094, 1.5035, 14.985653], [5.09768, 1.5035, 20.430534], [15.828615, 1.5035, 25.845605], [6.594978, -0.0, 17.825879], [5.19012, 0.0, 23.264576], [12.657917, 1.5035, 17.844042], [11.247206, 1.5035, 23.279794], [9.270537, 0.0, 15.557414], [7.877232, 0.0, 21.008085], [6.479449, 0.0, 26.448529], [3.236477, 1.5035, 15.555564], [13.962146, 1.5035, 20.992868], [12.565151, 1.5035, 26.456815]]}}, "run_times": ["r²SCAN relaxation of a strained layer in the DFT code, 2 runs (20 atoms): 17 to 27 s each on 16 vCPUs (AMD EPYC).", "r²SCAN bands and permittivity of a strained layer in the DFT code, 2 runs (20 atoms): 65 to 79 s each on 16 vCPUs (AMD EPYC).", "r²SCAN, HSE06, dielectric-dependent hybrid and spin–orbit levels of a strained layer in the DFT code, 2 runs (20 atoms): 54 to 68 s each on 16 vCPUs (AMD EPYC).", "r²SCAN relaxation of the superlattice (100 atoms): 59 s on 16 vCPUs (AMD EPYC)."]}